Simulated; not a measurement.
{"formula": "LaMgAg2", "space_group": "Fm-3m", "property": "orbital make-up of the electronic states", "method": {"name": "r²SCAN, with Löwdin's projections of the states", "program": "our DFT code", "known_error": "In our tests on 61 crystals, our DFT code and VASP agreed within 0.05 eV on a centre and 1 point on a share nine times in ten, but another choice of orbitals often changes a share by 10 to 60% of itself, and typically moves a centre by 0.1 eV, or by 0.3 for an early metal's d and 0.7 for a metal's p."}, "notes": ["Our DFT code projects the states on free atoms' orbitals, made orthogonal by Löwdin's method, and our own script averages over energy, so counts and shares are approximate.", "A shell's centre is the mean energy of the middle 80% of its filled states, over all its element's atoms, and its marks are the means around their 10% and 90% points. Its count includes its share of the bonds, so a formally empty shell has one too.", "Energies are from the Fermi level, and states are counted down to −12 eV, or −17 for La 5d. A shell may have gaps between its marks, so its centre is a mean and needn't be a level. Weight in a distant band can pull a mark far out, and the centre too.", "Densities of states are of both spins, and are converged to about 5%, except beside narrow peaks and in dips. Those at the Fermi level are averaged over about 0.1 eV, so beside a steep edge they take in its tail.", "The rest of the states lies in shells that aren't named, such as most elements' outer s, or in no orbital, as between the atoms. Most metals' empty p shells aren't projected on, so their neighbours' counts and shares take in part of that weight.", "The d shell of La is wide enough to take in part of the neighbours' states, so its weight in the filled states and at the Fermi level can be too high.", "The f shell of La is empty in the free atom, so its count is mixed in from other states, and its weight in the filled states and at the Fermi level depends much on the projection."], "caution": "The crystal's structure or ground state is in some doubt; see the notes after the results.", "structure": {"cell": {"a": 7.233}, "sites": [["La", "4a", 0, 0, 0], ["Mg", "4b", 0.5, 0.5, 0.5], ["Ag", "8c", 0.25, 0.25, 0.25]], "relaxed_in": "r²SCAN", "starting_structure": "a calculated one from the Materials Project"}, "values": {"filled_shells": {"La 5d": {"electrons_per_atom": 2.8, "centre_eV": -1.78, "lower_mark_eV": -5.2, "upper_mark_eV": -0.1}, "La 4f": {"electrons_per_atom": 0.1, "centre_eV": -2.26, "lower_mark_eV": -5.2, "upper_mark_eV": -0.1}, "Ag 4d": {"electrons_per_atom": 9.8, "centre_eV": -4.98, "lower_mark_eV": -5.4, "upper_mark_eV": -4.5}}, "states_at_the_fermi_level_per_eV_per_atom": 1.1, "mean_states_per_eV_per_atom_in_ranges_from_the_fermi_level": {"−1.5 to 0 eV": 0.44, "−0.3 to 0 eV": 0.75, "0 to 0.3 eV": 0.79, "0 to 1.5 eV": 0.48}, "shares_at_the_fermi_level_percent": {"La 5d": 60, "Ag 4d": 4, "La 4f": 3, "the rest": 33}, "states_at_the_fermi_level_per_eV_per_atom_of_its_element": {"La 5d": 2.61, "La 4f": 0.15, "Ag 4d": 0.088}}, "ground_state": {"method": "r²SCAN", "program": "our DFT code", "energy_above_hull_meV_per_atom": 24, "magnetic_order": "none"}, "notes_on_the_results": {"notes": ["Within 1.5 eV of the Fermi level the density of states, per eV and atom and averaged over about 0.1 eV, is highest (1.10) at the Fermi level. It stays above half of that from −0.23 to +0.23 eV. Within 1.5 eV of the Fermi level it is lowest (0.28) at +0.65 eV.", "The remaining notes are on the crystal's structure and ground state.", "Another structure of this formula, one built by analogy with a form of LaMgCu₂, in space group P6_3/mmc, lies 24 meV per atom below the crystal."]}, "run_times": {"this_property": ["Our DFT code, r²SCAN single point with density of states (4 atoms, 9×9×9 k-mesh, 16×16×16 k-mesh for the density of states): 14 s on 4 vCPUs (AMD EPYC)."]}}